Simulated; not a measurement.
{"formula": "Mg8Mn3O11", "space_group": "R-3m", "property": "relaxed structure and formation energy", "method": {"name": "r²SCAN+U (U = 1.7 eV on Mn)", "program": "dft", "known_error": "On oxides and halides with a U in our tests, it missed measured formation enthalpies by 0.03 eV per atom and volumes by 1% on average. Its competing phases and elements may have used one too. Put on one zero, their energies agreed within 0.13 meV per atom in nine of ten, but about one magnetic run in fifty ended in another state."}, "notes": ["A learned potential took the relaxation's first steps, and DFT finished it. No distortion of lower symmetry was looked for, except any that an order of spins or orbitals brings, so the crystal may be unstable against one.", "The hull is built from a list of measured and predicted phases of these elements, in the same method. Most of those were relaxed by a learned potential and then loosely by DFT, which in a few left the potential's cell as it was.", "The energies of the metals with a U, and of O₂, F₂ and Cl₂, each have a shift that is fitted to measured formation enthalpies.", "A label such as Mg1 counts that element's sites, in the structure's order.", "The formation energy is relative to hcp Mg, Mn's fitted energy and O₂'s fitted energy.", "Our list of phases has no other structure of this formula, so none was compared.", "The relaxed crystal is itself among the listed phases, one from the Materials Project.", "A non-collinear magnetic order, of which none was calculated, may be lower.", "Its gap is called direct or indirect in the zone of the magnetic cell, which is twice as large as the crystal's primitive cell and folds its bands.", "In our tests on oxides of divalent Mn or Ni, the gap in r²SCAN with a U was mostly too narrow, by up to 1.8 eV.", "r²SCAN+U can choose the wrong magnetic order, or give one to a crystal that really has none."], "values": {"formation_energy_eV_per_atom": -2.739, "energy_above_hull_meV_per_atom": 14, "band_gap_eV": 3.27, "gap_is_direct": true, "least_direct_gap_eV": 3.27, "density_g_per_cm3": 4.14, "volume_Å3_per_atom": 9.76, "magnetic_order": "antiferromagnetic", "kind_of_order_is_decided_in_this_method": true, "net_moment_μB_per_formula_unit": 0.0, "dimensions_of_bonding": 3, "is_polar": false, "nearest_neighbours_Å": {"Mg–O": 2.1, "Mn–O": 2.2}, "neighbours": {"Mg1, Mg2, Mg3 and Mg4": "6 O at 2.10 to 2.12 Å [MgO₆ octahedron]", "Mn1 and Mn2": "6 O at 2.20 Å [MnO₆ octahedron, angles 86 to 94°]", "O1, O2 and O3": "6 Mg at 2.12 Å", "O4, O5 and O6": "3 Mg at 2.10 Å and 3 Mn at 2.20 Å"}, "shortest_distances_of_other_pairs_Å": {"Mg–Mg": 2.98, "Mn–Mn": 3.01, "Mg–Mn": 3.08}, "lowest_mixture_of_other_formulas": [{"formula": "MgO", "space_group": "Fm-3m", "share_of_atoms": 0.727, "formation_energy_eV_per_atom": -3.047, "structure_is_from": "the Materials Project"}, {"formula": "MnO", "space_group": "Fm-3m", "share_of_atoms": 0.273, "formation_energy_eV_per_atom": -1.97, "structure_is_from": "the Materials Project"}], "energy_above_that_mixture_meV_per_atom": 14}, "structure": {"cell": {"a": 3.013, "c": 81.915}, "sites": [["Mg", "6c", 0, 0, 0.1814], ["Mg", "6c", 0, 0, 0.2728], ["Mg", "6c", 0, 0, 0.3643], ["Mg", "6c", 0, 0, 0.4557], ["Mn", "3a", 0, 0, 0], ["Mn", "6c", 0, 0, 0.0914], ["O", "3b", 0, 0, 0.5], ["O", "6c", 0, 0, 0.0457], ["O", "6c", 0, 0, 0.1372], ["O", "6c", 0, 0, 0.2254], ["O", "6c", 0, 0, 0.3168], ["O", "6c", 0, 0, 0.4083]], "relaxed_in": "r²SCAN+U (U = 1.7 eV on Mn)", "before_relaxation": {"source": "a calculated one from the Materials Project", "space_group": "R-3m", "cell": {"a": 3.05, "c": 82.754}, "sites": [["Mg", "6c", 0, 0, 0.1815], ["Mg", "6c", 0, 0, 0.2731], ["Mg", "6c", 0, 0, 0.3641], ["Mg", "6c", 0, 0, 0.4555], ["Mn", "3a", 0, 0, 0], ["Mn", "6c", 0, 0, 0.0911], ["O", "3b", 0, 0, 0.5], ["O", "6c", 0, 0, 0.0455], ["O", "6c", 0, 0, 0.137], ["O", "6c", 0, 0, 0.2257], ["O", "6c", 0, 0, 0.317], ["O", "6c", 0, 0, 0.408]]}}, "notes_on_the_results": {"notes": ["Through its 6 O, Mg1 shares edges with 12 Mg, and corners with 6 Mg (Mg–O–Mg 180°). Through their 6 O, Mg2 to Mg4 each share edges with 9 Mg and 3 Mn, and corners with 3 Mg (Mg–O–Mg 180°) and 3 Mn. Through its 6 O, each Mn shares edges with 6 Mg and 6 Mn, and corners with 6 Mg.", "Occupations of the d shells' natural orbitals, out of 1 for each spin, with U = 1.7 eV on Mn: Mn1, majority 1.00 × 3, 0.99 × 2 and minority 0.10 × 2, 0.04 × 3; Mn2, majority 1.00 × 3, 0.99 × 2 and minority 0.10 × 2, 0.04 × 3."]}, "run_times": {"relaxation_and_ground_state": ["The learned potential PET-OMat, first guess at the structure, which DFT may not use (22 atoms): 18 s on 4 vCPUs (Intel Xeon).", "r²SCAN+U single point, 11 runs (spin-polarised): from 8 s (22 atoms, 64 k-points, light settings) to 64 s (44 atoms, 64 k-points, light settings) on 4 vCPUs, summing to 5.5 min.", "r²SCAN+U single point, 2 runs (44 atoms, 64 k-points, spin-polarised, light settings): 9 to 13 s each on 16 vCPUs (AMD EPYC).", "r²SCAN+U relaxation (22 atoms, 64 k-points, spin-polarised, 5 steps): 19 s on 4 vCPUs (Intel Xeon Platinum 8488C).", "r²SCAN+U relaxation (44 atoms, 64 k-points, spin-polarised, 5 steps): 29 s on 16 vCPUs (Intel Xeon).", "r²SCAN+U single point with band energies, 2 runs (44 atoms, 120 k-points, spin-polarised): 33 s (bands at 27 k-points) and 44 s (bands at 58 k-points) on 16 vCPUs (AMD EPYC).", "Together these used 58 vCPU-minutes."]}}